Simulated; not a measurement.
{"formula": "CaSc4S6", "space_group": "Cmcm", "property": "relaxed structure and formation energy", "method": {"name": "r²SCAN", "program": "dft", "known_error": "On compounds other than oxides and halides in our tests, it missed measured formation enthalpies by 0.06 eV per atom and volumes by 1.6% on average. Its competing phases and elements may have used any of our builds. Put on one zero, their energies agreed within 0.13 meV per atom in nine of ten, but about one magnetic run in fifty ended in another state."}, "notes": ["A learned potential took the relaxation's first steps, and DFT finished it. No distortion of lower symmetry was looked for, except any that an order of spins or orbitals brings, so the crystal may be unstable against one.", "The hull is built from a list of measured and predicted phases of these elements, in the same method. Most of those were relaxed by a learned potential and then loosely by DFT, which in a few left the potential's cell as it was.", "In our tests the cohesive energies of 22 transition metals missed by 0.4 eV per atom on average, and a compound carries its elements' errors in proportion.", "The states at the Fermi level are averaged over about 0.1 eV.", "A label such as Sc1 counts that element's sites, in the structure's order.", "The formation energy is relative to fcc Ca, hcp Sc (ferromagnetic in r²SCAN, unlike the real metal; the moments lower that metal by about 40 meV per Sc atom) and orthorhombic S₈.", "Our list of phases has no other structure of this formula, so none was compared."], "values": {"formation_energy_eV_per_atom": -2.223, "energy_above_hull_meV_per_atom": 36, "cohesive_energy_eV_per_atom": 5.49, "band_gap_eV": 0.0, "states_at_fermi_level_per_eV_per_atom": 0.38, "unenhanced_sommerfeld_coefficient_mJ_per_K2_per_mol_of_atoms": 0.89, "density_g_per_cm3": 3.17, "volume_Å3_per_atom": 19.66, "magnetic_order": "none", "dimensions_of_bonding": 3, "is_polar": false, "nearest_neighbours_Å": {"Sc–S": 2.52, "Ca–S": 2.76}, "neighbours": {"Ca": "8 S (2 at 2.76, 4 at 2.88 and 2 at 3.48 Å) [1 more S at 4.05 Å]", "Sc1 and Sc2": "6 S at 2.52 to 2.73 Å [ScS₆ octahedron, angles 86 to 93°]", "S1": "6 Sc (4 at 2.61 and 2 at 2.73 Å)", "S2": "2 Sc at 2.52 Å and 2 Ca at 2.76 Å", "S3": "5 Sc (2 at 2.61, 2 at 2.62 and 1 at 2.63 Å) and 1 Ca at 3.48 Å", "S4": "3 Sc (1 at 2.55 and 2 at 2.57 Å) and 2 Ca at 2.88 Å"}, "shortest_distances_of_other_pairs_Å": {"Sc–Sc": 3.67, "Ca–Ca": 3.7, "Ca–Sc": 3.84}, "lowest_mixture_of_other_formulas": [{"formula": "Sc5S6", "space_group": "C2/m", "share_of_atoms": 0.5, "formation_energy_eV_per_atom": -2.213, "structure_is_from": "Alexandria"}, {"formula": "Sc3S4", "space_group": "C2/m", "share_of_atoms": 0.318, "formation_energy_eV_per_atom": -2.217, "structure_is_by_analogy": true}, {"formula": "CaS", "space_group": "Fm-3m", "share_of_atoms": 0.182, "formation_energy_eV_per_atom": -2.461, "structure_is_from": "the Materials Project"}], "energy_above_that_mixture_meV_per_atom": 36}, "structure": {"cell": {"a": 3.705, "b": 12.192, "c": 19.153}, "sites": [["Ca", "4c", 0, 0.1561, 0.25], ["Sc", "8f", 0, 0.0946, 0.629], ["Sc", "8f", 0, 0.3631, 0.5407], ["S", "4a", 0, 0, 0], ["S", "4c", 0, 0.8242, 0.25], ["S", "8f", 0, 0.2715, 0.0836], ["S", "8f", 0, 0.4569, 0.6597]], "relaxed_in": "r²SCAN", "before_relaxation": {"source": "a calculated one from the Alexandria database", "space_group": "Cmcm", "cell": {"a": 3.708, "b": 12.223, "c": 19.188}, "sites": [["Ca", "4c", 0, 0.1566, 0.25], ["Sc", "8f", 0, 0.094, 0.6287], ["Sc", "8f", 0, 0.3625, 0.5404], ["S", "4a", 0, 0, 0], ["S", "4c", 0, 0.8247, 0.25], ["S", "8f", 0, 0.2711, 0.0842], ["S", "8f", 0, 0.4566, 0.6597]]}}, "notes_on_the_results": {"notes": ["Through its 8 S, Ca shares faces with 2 Ca, edges with 10 Sc, and corners with 6 Sc. Through its 6 S, Sc1 shares edges with 3 Ca and 7 Sc, and corners with 2 Ca and 4 Sc (Sc–S–Sc 134 to 180°). Through its 6 S, Sc2 shares edges with 2 Ca and 10 Sc, and corners with 1 Ca and 4 Sc (Sc–S–Sc 179 to 180°).", "No lower state came from starting with parallel or opposed spins."]}, "run_times": {"relaxation_and_ground_state": ["The learned potential PET-MAD, first guess at the structure, which DFT may not use (22 atoms): 13 s on 4 vCPUs (AMD EPYC).", "r²SCAN single point, 3 runs (22 atoms): from 16 s (80 k-points, light settings) to 31 s (24 k-points, spin-polarised) on 4 vCPUs (AMD EPYC), summing to 66 s.", "r²SCAN single point, 11 runs: from 12 s (22 atoms, 80 k-points, spin-polarised, light settings) to 26 s (44 atoms, 48 k-points, spin-polarised, light settings) on 16 vCPUs (AMD EPYC), summing to 3.1 min.", "r²SCAN relaxation (22 atoms, 80 k-points, 5 steps): 18 s on 16 vCPUs (AMD EPYC).", "r²SCAN single point with band energies (22 atoms, 96 k-points, bands at 126 k-points): 25 s on 16 vCPUs (AMD EPYC).", "Together these used 66 vCPU-minutes."]}}